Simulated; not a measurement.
{"formula": "MgGaAlS4", "space_group": "I-4", "property": "lattice thermal conductivity", "of": {"temperature_K": 600}, "method": {"name": "the phonons' Boltzmann equation with three-phonon, four-phonon and isotope scattering, and wave-like tunnelling between branches, on forces from r²SCAN", "program": "The DFT code, phono3py 4.13 and FourPhonon 1.3, with our own scripts for the force constants", "known_error": "In our test of r²SCAN near 300 K on 44 crystals that are bonded in three dimensions, it lay typically 13% above single crystals' measured values and 50% above polycrystals', and one in ten was off by a factor of 2."}, "notes": ["Ga and Al are ordered here on sites with like surroundings, over which a real sample may mix them at random. The conductivity is the ordered model's. Scattering by disorder is left out, so the disordered alloy's may be several times lower, above all where it mixes unlike masses.", "The conductivity is a mean over directions, for the perfect lattice as it is at 0 K, whether or not that survives to this temperature.", "The force constants were fitted to the forces in 206 randomly displaced supercells, with Born charges found by perturbation theory with r²SCAN.", "The strongest bonds set the cubic forces' share, which says little of a loosely held atom.", "The carriers' medians are weighted by the heat that each mode carries, and that of the free path needn't be the product of the other two. These medians follow whichever modes still carry the heat, so more scattering can raise them.", "Branches are counted from the lowest at each wavevector.", "The phonons' mesh has 1,694 wavevectors, and a listed mode's share of the heat is that of all its equivalent wavevectors together. The modes nearest Γ also stand for the longer waves that the mesh misses, so their shares, and those of the lowest frequencies, depend on the mesh.", "Tunnelling between branches is in the conductivity, and is left out of the shares of the heat and of the medians.", "Wavevectors q are in the reciprocal axes of the conventional cell.", "The remaining notes are on the crystal's structure and ground state.", "The gap in r²SCAN is typically 20 to 30% too narrow, by our tests."], "values": {"conductivity_W_per_m_K": 5.4, "conductivity_by_axis_W_per_m_K": {"a": 4.7, "b": 4.7, "c": 6.6}, "isotopically_pure_conductivity_W_per_m_K": 5.4, "conductivity_in_100_nm_grains_W_per_m_K": 3.4, "conductivity_by_axis_within_one_100_nm_grain_W_per_m_K": {"a": 3.0, "b": 3.0, "c": 4.3}, "frequency_below_which_heat_is_carried_in_100_nm_grains_cm-1": {"50%": 67, "90%": 137}, "percent_of_heat_by_the_lowest_three_branches_in_100_nm_grains": 84, "lattice_thermal_diffusivity_mm2_per_s": 3.0, "isochoric_heat_capacity_MJ_per_m3_K": 1.8, "heat_carriers": {"median_free_path_nm": 43, "median_speed_km_per_s": 3.1, "median_lifetime_ps": 13, "percent_of_heat_capacity_that_carries_half_the_heat": 1.1}, "frequency_below_which_heat_is_carried_cm-1": {"50%": 55, "90%": 111}, "percent_of_heat_by_frequency_cm-1": {"0 to 20": 10, "20 to 40": 22, "40 to 60": 25, "60 to 80": 22, "80 to 100": 10, "100 to 120": 3, "120 to 140": 3, "140 to 160": 2, "over 160": 4}, "percent_of_heat_by_branch": {"1": 34, "2": 29, "3": 27, "4": 2, "5": 2, "6": 1, "7 to 21": 6}, "modes_that_carry_the_most_heat": [{"branch": 3, "at": "q = (1/11, 0, 1/7)", "equivalent_wavevectors": 8, "frequency_cm-1": 40, "speed_km_per_s": 5.4, "lifetime_ps": 29, "percent_of_heat": 3.3}, {"branch": 3, "at": "q = (1/11, 0, 0)", "equivalent_wavevectors": 4, "frequency_cm-1": 27, "speed_km_per_s": 4.8, "lifetime_ps": 56, "percent_of_heat": 3.1}, {"branch": 1, "at": "q = (1/11, 0, 0)", "equivalent_wavevectors": 4, "frequency_cm-1": 17, "speed_km_per_s": 3.2, "lifetime_ps": 110, "percent_of_heat": 2.7}, {"branch": 2, "at": "q = (1/11, 0, 1/7)", "equivalent_wavevectors": 8, "frequency_cm-1": 27, "speed_km_per_s": 3.7, "lifetime_ps": 41, "percent_of_heat": 2.2}, {"branch": 2, "at": "q = (1/11, 0, 0)", "equivalent_wavevectors": 4, "frequency_cm-1": 20, "speed_km_per_s": 3.5, "lifetime_ps": 68, "percent_of_heat": 2.0}, {"branch": 1, "at": "q = (1/11, 0, 1/7)", "equivalent_wavevectors": 8, "frequency_cm-1": 16, "speed_km_per_s": 2.3, "lifetime_ps": 84, "percent_of_heat": 1.7}, {"branch": 3, "at": "q = (0, 0, 1/7)", "equivalent_wavevectors": 2, "frequency_cm-1": 23, "speed_km_per_s": 4.9, "lifetime_ps": 74, "percent_of_heat": 1.7}, {"branch": 3, "at": "q = (1/11, 1/11, 0)", "equivalent_wavevectors": 4, "frequency_cm-1": 40, "speed_km_per_s": 4.9, "lifetime_ps": 33, "percent_of_heat": 1.6}], "heat_capacity_weighted_anharmonic_linewidth_percent_of_frequency": 1.8, "cubic_forces_at_classical_thermal_displacements_percent_of_harmonic": 24, "four_phonon_percent_of_heat_carrying_phonons_scattering": 12, "tunnelling_percent_of_conductivity": 3}, "structure": {"cell": {"a": 5.52, "c": 10.179}, "sites": [["Mg", "2a", 0, 0, 0], ["Ga", "2b", 0, 0, 0.5], ["Al", "2c", 0, 0.5, 0.25], ["S", "8g", 0.2314, 0.242, 0.3676]], "relaxed_in": "r²SCAN", "starting_structure": "a calculated one, made by putting other elements into a structure from the Materials Project or the Crystallography Open Database and relaxing it with the learned potential PET-OMat"}, "ground_state": {"method": "r²SCAN", "program": "dft", "energy_above_hull_meV_per_atom": 8, "magnetic_order": "none"}, "notes_on_the_results": {"notes": ["The conductivity would be 15% higher without four-phonon scattering, and 1% lower in the relaxation-time approximation.", "Our own correction for the longest sound waves, which phono3py's mesh samples poorly, gives 10% of the conductivity.", "The grains' walls are taken to scatter every phonon. The conductivity in grains includes 0.15 W/(m K) of tunnelling, which was calculated again with the walls' scattering added to the modes' widths. The values by axis within one grain include tunnelling.", "By the fitted force constants, the lowest optical mode at Γ is 125 cm⁻¹, with 69% of its kinetic energy on S, 16% on Ga and 11% on Mg; and the lowest mode of the waves that double the cell, at q = (1/2, 0, 1/2), is 61 cm⁻¹, with 47% of its kinetic energy on S, 32% on Ga and 12% on Al. A mode can be low because its atoms are heavy, so these shares needn't show which atom is held most loosely.", "A separate calculation of its harmonic spectrum, by frozen waves, found no imaginary mode at its own wavevectors."]}, "run_times": {"this_property": ["Drawing of randomly displaced supercells: 2 s on 4 vCPUs (Intel Xeon).", "r²SCAN single point, 52 runs: from 6 s (21 atoms, 32 k-points) to 14 s (35 atoms, 24 k-points) on 16 vCPUs (AMD EPYC), summing to 7.4 min.", "r²SCAN single point, 158 runs: from 7 s (21 atoms, 12 k-points) to 21 s (35 atoms, 9 k-points) on 4 vCPUs (AMD EPYC), summing to 35 min.", "r²SCAN DFPT permittivity and Born charges with their ground state (7 atoms, 4×4×4 k-mesh, further k-points of its own for the field's response): 23 s on 4 vCPUs (AMD EPYC).", "phono3py and FourPhonon, phonon Boltzmann transport with three-phonon scattering and randomly sampled four-phonon processes, after a fit of force constants to given forces (7 atoms, 1,694 three-phonon q-points): 4.3 min on 16 vCPUs (AMD EPYC).", "Together these used 5.5 vCPU-hours."]}}